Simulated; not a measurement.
{"title": "On MgCl₂(10-14), one Mg atom takes 2 PEt₃", "sort": "ligand addition", "process": "A model of a step in thermal atomic layer etching. Materials and reagents are varied systematically, so this pair needn't be a known or workable etch.", "surface": "MgCl₂(10-14). The reacting atom is one of the top Mg atoms, chosen for its low coordination. It starts with 5 Cl as neighbours, of which no Cl is terminal.", "notation": "Each energy is that of its equation's right side less the left, so it's negative where energy is released. What isn't in square brackets is a gas. PEt₃ is triethylphosphine.", "series": [{"series": "On chlorides, heavier halides and chlorinated surfaces, a metal atom takes 2 PEt₃", "what_changes": "the surface", "here": "MgCl₂(10-14)"}, {"series": "On the (10-14) face of a dichloride of the CdCl₂ type, a metal atom takes 2 PEt₃", "what_changes": "the compound", "here": "MgCl₂"}, {"series": "On MgCl₂(10-14), one Mg atom takes 2 of a neutral base", "what_changes": "the ligand", "here": "PEt₃"}, {"series": "On MgCl₂(10-14), one Mg atom takes one PEt₃ after another", "what_changes": "their number", "here": 2}], "method": {"slab": "The slab was cut from the crystal, at r²SCAN+rVV10's lattice, as a stoichiometric and nonpolar one whose ending the learned potential PET-MAD chose. Both its sides were relaxed in r²SCAN+rVV10 before its lowest atoms were held. For this record DFT relaxed all but the 18 held atoms of the slab's 72 (Mg₂₄Cl₄₈), in a periodic cell of 13.03 by 13.03 Å at 113° (1.56 nm²) that is 27.5 Å high.", "dft": "Plane-wave PAW DFT in our DFT code, with a cutoff of 570 eV (around which the plane waves fade out), the Γ point alone, Gaussian smearing of 0.02 eV and a dipole correction. Each gas is one molecule in a box, at the same cutoff. Structures were converged on r²SCAN+rVV10's own forces, to 0.03 eV/Å unless a doubt says otherwise, by our optimiser, in which a learned potential only chooses the next point. Each energy is then a single point with a search for lower electronic states, magnetic ones included. The values in HSE06-D3(BJ), rev-vdW-DF2, RPBE and ωB97M-V are such single points on r²SCAN+rVV10's structures, and not those methods' own minima or saddles. RPBE has no dispersion term, so can put a state that dispersion binds, as it does a large adsorbed molecule, far too high.", "search": "Each changed surface was searched with the potential PET-MAD-S 1.6, learned from r²SCAN without spin, with D3(BJ) added, in 240 to 576 relaxations from random starts, short hot dynamics, ligands placed anew and hops of anions. Only forms in which every ligand is whole and bonded to the reacting atom, and no other metal atom has moved by over 1.6 Å, were counted. Those counts include a deeper search, from new starts and with more moves of anions, for the surface with 2 PEt₃ on its Mg atom and the surface without its Mg atom and 2 Cl. The vacancy was also searched without the limit on moves, which gained 0.1 eV at most. More starts were then made from these states' forms and their relatives' (with other ligands, or more or fewer, on this slab or a like one), and most were first relaxed and ranked with a second learned potential. Such a start led DFT to the given form of [the surface with 2 PEt₃ on its Mg atom]. This record's counts and times leave out that ranking, and the starts that weren't kept. Molecules' shapes and spins were searched with the learned potential OrbMol-v2. DFT relaxed the lowest one or few of each, and its own lowest is given. A lower form may exist.", "crystal": "The bulk crystal is MgCl₂ in the space group R-3m, relaxed in r²SCAN+rVV10, with a 7×7×7 mesh of k-points."}, "known_errors": ["This sort of step hasn't been checked against measurements on surfaces.", "A search with twice the effort and another seed led DFT to a form of one of the changed surfaces over 0.1 eV lower in 11 of 46 repeated cases (by up to 1.33 eV). Those repeats were made without any deeper search. On halides, slabs with 1.5 to 2.1 times the atoms changed 12 cases' energies by 0.076 eV on average (2.1% of their mean size), and by at most 0.22. VASP, on the same structures and where it found the same total moments, changed 26 cases' energies by 0.035 eV on average (1.3% of their mean size), and by at most 0.18. A finer k-mesh changed 24 cases' energies by 0.007 eV on average (0.2% of their mean size), and by at most 0.08.", "With two or more ligands on the atom, one search alone can miss a far lower form. ", "Molecules and crystals passed our check of the changes between like cases, against measured or tabulated enthalpies, which include the vibrations that these energies lack. r²SCAN+rVV10's mean errors, with their shares of the enthalpies' mean size, were 0.17 eV (5%) for 19 sublimations of halides, 0.10 eV (9%) for 13 gaseous dimers and adducts, 0.31 eV (33%) for 9 gas reactions that each exchange two to four F for Cl (half of it from InF₃ alone) and 0.33 eV (35%) for 4 reactions that form gaseous acetylacetonates. In the first two groups its values mostly lie above the enthalpies. On r²SCAN+rVV10's structures the four shares were 4, 8, 50 and 52% in HSE06-D3(BJ); 11, 10, 39 and 46% in rev-vdW-DF2; 43, 42, 41 and 53% in RPBE; 4, 5, 35 and 24% in ωB97M-V.", "Energies are electronic ones, extrapolated to no smearing, with no zero-point, thermal or entropy terms and no spin–orbit coupling. They hold for this slab and coverage, and the slab's size wasn't varied for this case.", "These are differences between minima. No barrier was calculated, nor any decomposition of the ligands, and each gas is the one written molecule, though some would condense or form larger ones."], "values": [{"quantity": "energy to take up the last ligand", "definition": "[the surface with 1 PEt₃ on its Mg atom] + PEt₃ → [the surface with 2 PEt₃ on its Mg atom]", "eV": {"r²SCAN+rVV10": -0.21, "HSE06-D3(BJ)": -0.31, "rev-vdW-DF2": -0.18, "RPBE": 0.91, "ωB97M-V": -0.31}, "agreement": "The 4 methods with dispersion agree on the sign, and span 0.13 eV, or 62% of r²SCAN+rVV10's value. RPBE, without dispersion, has the opposite sign to r²SCAN+rVV10."}, {"quantity": "energy for the atom to leave with its ligands", "definition": "[the surface with 2 PEt₃ on its Mg atom] → [the surface without its Mg atom and 2 Cl] + MgCl₂(PEt₃)₂", "eV": {"r²SCAN+rVV10": 2.5, "HSE06-D3(BJ)": 2.71, "rev-vdW-DF2": 2.29, "RPBE": -0.06, "ωB97M-V": 2.77}, "agreement": "The 4 methods with dispersion agree on the sign, and span 0.48 eV, or 19% of r²SCAN+rVV10's value. RPBE, without dispersion, has the opposite sign to r²SCAN+rVV10."}, {"quantity": "energy for the atom to leave as its plain halide", "definition": "[the starting surface] → [the surface without its Mg atom and 2 Cl] + MgCl₂", "eV": {"r²SCAN+rVV10": 3.39, "HSE06-D3(BJ)": 3.48, "rev-vdW-DF2": 3.07, "RPBE": 1.98, "ωB97M-V": 3.39}, "agreement": "The 4 methods with dispersion agree on the sign, and span 0.41 eV, or 12% of r²SCAN+rVV10's value. RPBE, without dispersion, has the same sign as r²SCAN+rVV10."}, {"quantity": "energy of the whole removal from this site", "definition": "[the starting surface] + 2 PEt₃ → [the surface without its Mg atom and 2 Cl] + MgCl₂(PEt₃)₂", "eV": {"r²SCAN+rVV10": 1.0, "HSE06-D3(BJ)": 0.98, "rev-vdW-DF2": 0.93, "RPBE": 0.52, "ωB97M-V": 1.12}, "agreement": "The 4 methods with dispersion agree on the sign, and span 0.19 eV, or 19% of r²SCAN+rVV10's value. RPBE, without dispersion, has the same sign as r²SCAN+rVV10."}, {"quantity": "energy of the whole removal from the bulk crystal", "definition": "[one Mg atom's share of the bulk crystal] + 2 PEt₃ → MgCl₂(PEt₃)₂", "eV": {"r²SCAN+rVV10": 0.32, "HSE06-D3(BJ)": 0.28, "rev-vdW-DF2": 0.28, "RPBE": 0.07, "ωB97M-V": 0.43}, "agreement": "The 4 methods with dispersion agree on the sign, and span 0.15 eV, or 47% of r²SCAN+rVV10's value. RPBE, without dispersion, has the same sign as r²SCAN+rVV10."}], "notes": ["In the search for the surface with 2 PEt₃ on its Mg atom, the learned potential met a form 0.97 eV below the given one, in which a ligand was no longer bonded to the reacting atom, and which DFT didn't calculate. That form was passed over, so the state may be metastable."], "states": {"about": "All of these are r²SCAN+rVV10's, unless a key names another method. An atom's number is its place in the cell, and a bonded neighbour is any atom within about 1.3 times the sum of the covalent radii. A slab's gap and edges are those of the whole thin slab at its k-points, surface states and underside included, so they aren't the material's own. Where a molecule has no bound empty level, its LUMO is a state of its box. The dipole is the whole cell's, and is positive where its positive end is on top. Numbers differ from state to state. Positions are those of the reacting atom, its ligands and their bonded neighbours, or of the atoms around a vacancy, with the vacuum along +z.", "each": [{"state": "the starting surface", "formula": "Mg₂₄Cl₄₈", "bonded_neighbours_Å": {"Mg24": "Cl66 2.39, Cl61 2.39, Cl48 2.44, Cl58 2.56, Cl59 2.56"}, "bonds_that_tie_it_to_the_surface_Å": {"Mg24": [2.39, 2.39, 2.44, 2.56, 2.56]}, "bader_charges_e": {"Mg24": 1.74}, "gap_eV": {"r²SCAN+rVV10": 6.11, "HSE06-D3(BJ)": 6.69}, "band_edges_from_the_vacuum_eV": {"r²SCAN+rVV10": {"highest_filled": -7.84, "lowest_empty": -1.73}, "HSE06-D3(BJ)": {"highest_filled": -8.43, "lowest_empty": -1.74}}, "dipole_e_Å": 0.01, "positions_Å": "Mg24 9.83 1.74 13.87; Cl48 9.98 1.96 11.45; Cl58 9.31 4.24 13.98; Cl59 12.34 2.24 13.98; Cl61 10.53 -0.49 14.39; Cl66 7.51 1.51 14.39"}, {"state": "the surface with 1 PEt₃ on its Mg atom", "formula": "Mg₂₄PC₆H₁₅Cl₄₈", "other_starts_relaxed_by_dft_lie_higher_by_eV": [0.08, 0.13], "bonded_neighbours_Å": {"Mg24": "Cl66 2.44, Cl61 2.44, Cl48 2.56, Cl58 2.63, Cl59 2.63, P73 2.63"}, "bonds_that_tie_it_to_the_surface_Å": {"Mg24": [2.44, 2.44, 2.56, 2.63, 2.63]}, "ligands'_bonds_to_metal_atoms_Å": ["PEt₃: P73–Mg24 2.63"], "rise_from_its_starting_place_Å": 0.29, "bader_charges_e": {"Mg24": 1.72, "P73": 1.47, "sum over the ligands": 0.04}, "gap_eV": {"r²SCAN+rVV10": 5.07, "HSE06-D3(BJ)": 5.59}, "dipole_e_Å": 0.69}, {"state": "the surface with 2 PEt₃ on its Mg atom", "formula": "Mg₂₄P₂C₁₂H₃₀Cl₄₈", "other_starts_relaxed_by_dft_lie_higher_by_eV": [0.15, 0.19, 0.29, 0.32], "bonded_neighbours_Å": {"Mg24": "Cl61 2.41, Cl66 2.42, Cl58 2.68, P73 2.65, P95 2.98"}, "bonds_that_tie_it_to_the_surface_Å": {"Mg24": [2.41, 2.42, 2.68]}, "ligands'_bonds_to_metal_atoms_Å": ["PEt₃: P73–Mg24 2.65", "PEt₃: P95–Mg24 2.98"], "rise_from_its_starting_place_Å": 1.18, "bader_charges_e": {"Mg24": 1.72, "P73": 1.43, "P95": 1.47, "sum over the ligands": 0.04}, "gap_eV": {"r²SCAN+rVV10": 4.76, "HSE06-D3(BJ)": 5.21}, "band_edges_from_the_vacuum_eV": {"r²SCAN+rVV10": {"highest_filled": -5.35, "lowest_empty": -0.59}, "HSE06-D3(BJ)": {"highest_filled": -5.84, "lowest_empty": -0.63}}, "dipole_e_Å": 1.2, "positions_Å": "Mg24 9.53 1.76 15.05; Cl58 9.11 4.24 14.12; Cl61 10.67 -0.35 14.75; Cl66 7.33 1.45 14.10; P73 10.98 2.98 16.91; C74 10.08 3.32 18.48; C75 8.94 4.32 18.28; C76 11.64 4.63 16.45; C77 12.55 5.31 17.46; C78 12.45 1.97 17.41; C79 12.91 2.06 18.86; H80 9.70 2.36 18.84; H81 10.78 3.69 19.23; H82 8.29 4.01 17.46; H83 9.32 5.31 18.04; H84 8.34 4.40 19.18; H85 10.77 5.25 16.23; H86 12.15 4.50 15.50; H87 12.08 5.42 18.44; H88 13.49 4.77 17.59; H89 12.81 6.31 17.10; H90 13.25 2.27 16.73; H91 12.21 0.93 17.16; H92 13.79 1.44 19.01; H93 12.14 1.70 19.55; H94 13.17 3.08 19.15; P95 7.97 0.34 17.15; C96 7.93 -1.38 16.48; C97 6.96 -2.37 17.12; C98 6.18 0.76 17.25; C99 5.92 2.20 17.65; C100 8.36 0.04 18.93; C101 9.77 -0.51 19.14; H102 8.96 -1.75 16.52; H103 7.72 -1.27 15.41; H104 7.14 -2.48 18.19; H105 7.09 -3.35 16.67; H106 5.92 -2.07 16.98; H107 5.70 0.07 17.96; H108 5.76 0.56 16.26; H109 4.85 2.40 17.70; H110 6.35 2.44 18.62; H111 6.34 2.89 16.92; H112 7.61 -0.64 19.35; H113 8.24 0.99 19.46; H114 9.87 -1.51 18.71; H115 10.01 -0.58 20.20; H116 10.52 0.12 18.66"}, {"state": "PEt₃", "formula": "PC₆H₁₅", "other_starts_relaxed_by_dft_lie_higher_by_eV": [0.1], "bader_charges_e": {"P1": 1.51}}, {"state": "the surface without its Mg atom and 2 Cl", "formula": "Mg₂₃Cl₄₆", "bonded_neighbours_Å": {"Cl46": "Mg20 2.39, Mg17 2.39", "Cl63": "Mg23 2.30, Mg17 2.50", "Cl57": "Mg15 2.29, Mg20 2.50", "Mg17": "Cl46 2.39, Cl63 2.50, Cl49 2.51, Cl56 2.58, Cl44 2.59, Cl32 2.61", "Mg23": "Cl63 2.30, Cl62 2.34, Cl56 2.39, Cl54 2.40", "Mg15": "Cl57 2.29, Cl59 2.34, Cl47 2.39, Cl58 2.40", "Cl56": "Mg23 2.39, Mg14 2.50, Mg17 2.58", "Mg14": "Cl44 2.46, Cl31 2.47, Cl40 2.47, Cl56 2.50, Cl41 2.53, Cl54 2.54"}, "gap_eV": {"r²SCAN+rVV10": 5.61, "HSE06-D3(BJ)": 6.21}, "dipole_e_Å": 0.23, "positions_Å": "Mg14 6.40 6.47 11.41; Mg15 13.34 -0.01 13.90; Mg17 9.42 4.27 11.63; Mg23 6.79 4.21 13.86; Cl46 9.98 1.95 11.47; Cl56 6.86 4.01 11.48; Cl57 12.39 2.07 14.11; Cl63 9.07 4.16 14.10"}, {"state": "MgCl₂(PEt₃)₂", "formula": "MgP₂C₁₂H₃₀Cl₂", "other_starts_relaxed_by_dft_lie_higher_by_eV": [0.06], "bonded_neighbours_Å": {"Mg1": "Cl3 2.27, Cl2 2.27, P26 2.60, P4 2.61"}, "bader_charges_e": {"Mg1": 1.68, "Cl2": -0.87, "Cl3": -0.87, "P4": 1.47, "P26": 1.47}, "homo_lumo_gap_eV": {"r²SCAN+rVV10": 5.23, "HSE06-D3(BJ)": 5.72}, "positions_Å": "Mg1 12.15 9.53 7.93; Cl2 12.47 11.69 7.31; Cl3 11.90 7.53 6.89; P4 14.26 9.17 9.41; C5 14.24 8.05 10.87; C6 15.54 7.92 11.65; C7 15.60 8.49 8.35; C8 15.67 9.18 6.99; C9 14.95 10.75 10.03; C10 14.02 11.42 11.03; H11 13.43 8.39 11.52; H12 13.92 7.08 10.48; H13 15.85 8.88 12.07; H14 15.42 7.22 12.48; H15 16.35 7.55 11.03; H16 16.56 8.56 8.88; H17 15.38 7.43 8.22; H18 16.50 8.78 6.40; H19 15.81 10.26 7.09; H20 14.75 9.02 6.43; H21 15.95 10.58 10.46; H22 15.07 11.39 9.15; H23 13.88 10.81 11.93; H24 14.42 12.39 11.35; H25 13.04 11.60 10.59; P26 9.93 9.59 9.29; C27 8.59 10.17 8.19; C28 7.19 10.24 8.79; C29 9.37 7.94 9.87; C30 10.44 7.23 10.69; C31 9.81 10.66 10.78; C32 9.97 12.14 10.44; H33 8.91 11.14 7.81; H34 8.61 9.49 7.33; H35 7.16 10.91 9.65; H36 6.48 10.61 8.06; H37 6.84 9.26 9.12; H38 8.44 8.04 10.43; H39 9.15 7.36 8.97; H40 10.09 6.25 11.02; H41 10.71 7.80 11.58; H42 11.34 7.07 10.09; H43 8.86 10.47 11.29; H44 10.60 10.34 11.46; H45 9.11 12.51 9.88; H46 10.06 12.73 11.35; H47 10.85 12.31 9.82"}, {"state": "MgCl₂", "formula": "MgCl₂", "bonded_neighbours_Å": {"Mg1": "Cl3 2.17, Cl2 2.17"}, "bader_charges_e": {"Mg1": 1.7, "Cl3": -0.85}}]}, "run_times": ["r²SCAN+rVV10 relaxation in our DFT code, with the learned potential PET-MAD choosing the steps, 11 runs (69 to 116 atoms): 32 to 189 s each on 16 vCPUs (AMD EPYC, AMD EPYC 9755, Intel Xeon).", "r²SCAN+rVV10 single point in our DFT code, with a search for lower electronic states, 11 runs (69 to 116 atoms): 41 to 194 s each on 16 vCPUs (AMD EPYC, AMD EPYC 9755, Intel Xeon).", "search for low forms with the learned potential PET-MAD and D3(BJ), 7 runs (69 to 116 atoms): 631 to 3,306 s each on 16 vCPUs (AMD EPYC, Intel Xeon).", "search for low forms with the learned potential PET-MAD and D3(BJ) (72 atoms): 711 s on 32 vCPUs (AMD EPYC).", "rev-vdW-DF2 single point in our DFT code, with a search for lower electronic states, 5 runs (69 to 116 atoms): 30 to 100 s each on 16 vCPUs (AMD EPYC, AMD EPYC 9755, Intel Xeon).", "RPBE single point in our DFT code, with a search for lower electronic states, 5 runs (69 to 116 atoms): 20 to 71 s each on 16 vCPUs (AMD EPYC, AMD EPYC 9755, Intel Xeon).", "HSE06-D3(BJ) single point in our DFT code, with a search for lower electronic states, 3 runs (69 to 72 atoms): 12 to 16 s each on one H200.", "ωB97M-V single point in our DFT code, with a search for lower electronic states, 3 runs (69 to 72 atoms): 26 to 29 s each on one H200.", "HSE06-D3(BJ) single point in our DFT code, with a search for lower electronic states (94 atoms): 366 s on 16 vCPUs (AMD EPYC).", "ωB97M-V single point in our DFT code, with a search for lower electronic states (94 atoms): 1,232 s on 16 vCPUs (Intel Xeon).", "HSE06-D3(BJ) single point in our DFT code, with a search for lower electronic states (116 atoms): 16 s on one H100.", "ωB97M-V single point in our DFT code, with a search for lower electronic states (116 atoms): 33 s on one H100.", "search for a molecule's low forms with the learned potential OrbMol-v2, 3 runs (3 to 47 atoms): 8 to 285 s each on 8 vCPUs (AMD EPYC, Intel Xeon).", "r²SCAN+rVV10 relaxation of a molecule in our DFT code, with the learned potential OrbMol-v2 choosing the steps, 5 runs (3 to 47 atoms): 14 to 124 s each on 16 vCPUs (AMD EPYC, Intel Xeon).", "r²SCAN+rVV10 single point of a molecule in our DFT code, with a search for lower electronic states, 3 runs (3 to 22 atoms): 36 to 63 s each on 8 vCPUs (AMD EPYC).", "rev-vdW-DF2 single point of a molecule in our DFT code, with a search for lower electronic states, 2 runs (3 to 22 atoms): 24 to 40 s each on 8 vCPUs (AMD EPYC).", "RPBE single point of a molecule in our DFT code, with a search for lower electronic states, 2 runs (3 to 22 atoms): 12 to 18 s each on 8 vCPUs (AMD EPYC).", "HSE06-D3(BJ) single point of a molecule in our DFT code, with a search for lower electronic states (22 atoms): 15 s on one H200.", "ωB97M-V single point of a molecule in our DFT code, with a search for lower electronic states (22 atoms): 21 s on one H200.", "r²SCAN+rVV10 single point of a molecule in our DFT code, with a search for lower electronic states, 2 runs (47 atoms): 112 to 164 s each on 16 vCPUs (Intel Xeon).", "rev-vdW-DF2 single point of a molecule in our DFT code, with a search for lower electronic states (47 atoms): 60 s on 16 vCPUs (Intel Xeon).", "RPBE single point of a molecule in our DFT code, with a search for lower electronic states (47 atoms): 81 s on 16 vCPUs (Intel Xeon).", "HSE06-D3(BJ) single point of a molecule in our DFT code, with a search for lower electronic states (47 atoms): 266 s on 16 vCPUs (Intel Xeon 6975P-C).", "a run of our DFT code that needed more memory (47 atoms): 165 s on 16 vCPUs (AMD EPYC).", "ωB97M-V single point of a molecule in our DFT code, with a search for lower electronic states (47 atoms): 37 s on one H100.", "HSE06-D3(BJ) single point of a molecule in our DFT code, with a search for lower electronic states (3 atoms): 25 s on 8 vCPUs (AMD EPYC).", "ωB97M-V single point of a molecule in our DFT code, with a search for lower electronic states (3 atoms): 52 s on 8 vCPUs (AMD EPYC).", "r²SCAN+rVV10 single point of the bulk crystal in our DFT code, with a search for lower electronic states (3 atoms): 4 s on 16 vCPUs (AMD EPYC).", "rev-vdW-DF2 single point of the bulk crystal in our DFT code, with a search for lower electronic states (3 atoms): 4 s on 16 vCPUs (AMD EPYC).", "RPBE single point of the bulk crystal in our DFT code, with a search for lower electronic states (3 atoms): 4 s on 16 vCPUs (AMD EPYC).", "HSE06-D3(BJ) single point of the bulk crystal in our DFT code, with a search for lower electronic states (3 atoms): 69 s on 16 vCPUs (AMD EPYC).", "ωB97M-V single point of the bulk crystal in our DFT code, with a search for lower electronic states (3 atoms): 16 s on one H200."]}